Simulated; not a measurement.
{"formula": "BaRh", "space_group": "R-3m", "property": "phonon-limited electrical resistivity", "method": {"name": "An attempt at harmonic phonons and their coupling to the electrons by linear response in r²SCAN, without spin–orbit coupling", "program": "dft", "known_error": "In our tests, several metals that have been made had an imaginary phonon in PBEsol, and of the 48 that didn't, three had one in r²SCAN."}, "notes": ["The run wasn't on the structure given, but on the one to which it relaxes again in r²SCAN without dispersion forces or moments.", "The remaining notes are on the crystal's structure and ground state.", "r²SCAN+rVV10 can give a metal moments that are too large, or that the real one lacks, and can choose the wrong order."], "caution": "The crystal's structure or ground state is in some doubt; see the notes after the results.", "structure": {"cell": {"a": 4.386, "c": 25.394}, "sites": [["Ba", "6c", 0, 0, 0.0817], ["Rh", "6c", 0, 0, 0.3332]], "relaxed_in": "r²SCAN+rVV10", "starting_structure": "a calculated one from the Alexandria database"}, "values": {"resistivity_300K_microohm_cm": null}, "ground_state": {"method": "r²SCAN+rVV10", "program": "dft", "energy_above_hull_meV_per_atom": 11, "magnetic_order": "ferromagnetic"}, "notes_on_the_results": {"notes": ["No value is given. The ground state has moments, which a run in PBEsol didn't keep, and this calculation is of the crystal without them.", "In r²SCAN it has an imaginary harmonic phonon, of 11.2i meV at Γ. The crystal may distort, or be held by its atoms' own motion, or the functional may be wrong. Over the two modes of that frequency, Rh has 100% of the atoms' mean square displacement. That displacement is 100% in the plane of a and b. Of the mean square motion between Rh and its nearest neighbours (Rh), 50% is along the bonds and the rest across them.", "The remaining notes are on the crystal's structure and ground state.", "The ground state leaves out spin–orbit coupling, which is strong on Rh, and can change or remove the moments, and with them the order and any gap."]}, "run_times": {"this_property": ["r²SCAN single point (4 atoms, 81 k-points): 6 s on 4 vCPUs (Intel Xeon).", "r²SCAN relaxation (4 atoms, 338 k-points, 6 steps): 19 s on 4 vCPUs (Intel Xeon).", "r²SCAN relaxation (4 atoms, 1,350 k-points, 4 steps): 15 s on 16 vCPUs (Intel Xeon).", "r²SCAN DFPT electron–phonon coupling with its ground state, Boltzmann resistivity and Eliashberg equations, stopped early after an imaginary phonon (4 atoms, 128 k-points, 16-point q-mesh): 72 s on 16 vCPUs (Intel Xeon).", "Together these used 25 vCPU-minutes."]}}